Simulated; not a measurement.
{"formula": "Na4Zr2Si3O12", "space_group": "R-3c", "property": "electronic permittivity and Born charges", "method": {"name": "HSE06 perturbation theory, with the ions held, on the structure from r²SCAN", "program": "dft", "known_error": "In our tests of HSE06 on 19 crystals without moments, the electronic permittivity was typically 2% from the measured one, and at worst 35% too low."}, "notes": ["The indices and the reflectance, at normal incidence, hold well below the gap and above the vibrations, and the polarisability is by Clausius and Mossotti's relation. A single permittivity is a mean over directions, and the single index and the reflectance follow from the mean electronic permittivity. The principal indices are listed lowest first, and the birefringence is their spread.", "Tensors have x along a and y in the plane of a and b, and a Born tensor is that of the atom at its site's listed position, with a row for each direction of the field. An element's sites are numbered in the structure's order.", "The structure's stability wasn't tested in HSE06.", "The remaining notes are on the crystal's structure and ground state.", "A measured crystal that otherwise matches it is reported with a distortion to a lower symmetry, which the calculated one lacks.", "The gap in r²SCAN is typically 20 to 30% too narrow, by our tests."], "structure": {"cell": {"a": 9.225, "c": 21.987}, "sites": [["Na", "6b", 0, 0, 0], ["Na", "18e", 0.3675, 0, 0.25], ["Zr", "12c", 0, 0, 0.146], ["Si", "18e", 0.7022, 0, 0.25], ["O", "36f", 0.012, 0.2003, 0.6902], ["O", "36f", 0.0176, 0.1844, 0.417]], "relaxed_in": "r²SCAN", "starting_structure": "a measured one from the Crystallography Open Database"}, "values": {"electronic_permittivity": 2.82, "refractive_index": 1.68, "principal_refractive_indices": [1.658, 1.688, 1.688], "birefringence": 0.03, "reflectance_below_the_gap": 0.064, "electronic_polarisability_Å3_per_formula_unit": 24.3, "electronic_permittivity_tensor": [[2.85, 0, 0], [0, 2.85, 0], [0, 0, 2.75]], "born_charges_e": [{"site": "Na1", "mean": 1.12, "tensor": [[1.02, -0.05, 0], [0.05, 1.02, 0], [0, 0, 1.33]]}, {"site": "Na2", "mean": 1.13, "tensor": [[1.19, 0, 0], [0, 1.13, -0.15], [0, -0.17, 1.06]]}, {"site": "Zr", "mean": 5.13, "tensor": [[5.28, -0.06, 0], [0.06, 5.28, 0], [0, 0, 4.82]]}, {"site": "Si", "mean": 3.46, "tensor": [[3.8, 0, 0], [0, 3.35, -0.02], [0, -0.62, 3.24]]}, {"site": "O1", "mean": -2.09, "tensor": [[-1.63, 0.63, 0.52], [0.68, -2.41, -0.92], [0.51, -1.03, -2.23]]}, {"site": "O2", "mean": -2.1, "tensor": [[-1.65, 0.57, 0.27], [0.68, -2.91, -0.65], [0.4, -0.74, -1.75]]}]}, "measured": ["Measured: refractive index 1.715 (hexagonal, at 589 nm, in the basal plane).", "Measured: refractive index 1.692 (at 589 nm, least principal value).", "Measured: refractive index 1.692 (hexagonal, at 589 nm, along c)."], "ground_state": {"method": "r²SCAN", "program": "dft", "energy_above_hull_meV_per_atom": 2, "magnetic_order": "none"}, "notes_on_the_results": {"notes": ["The remaining notes are on the crystal's structure and ground state.", "The crystal's relaxation began in space group R3c with 42 atoms in the primitive cell, and ended within 0.03 Å of the higher symmetry of space group R-3c."]}, "run_times": {"this_property": ["HSE06 single point (42 atoms, 9 k-points): 28 s on 16 vCPUs (Intel Xeon).", "HSE06 DFPT permittivity and Born charges with their ground state (42 atoms, 9 k-points, further k-points of its own for the field's response): 77 s on 32 vCPUs (Intel Xeon).", "Together these used 49 vCPU-minutes."]}}